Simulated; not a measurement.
{"material": "amorphous Ta₀.₆Nb₀.₄O₂.₅ on Si₃Ge", "family": "amorphous insulators on silicon, germanium and other cubic channels", "design": {"channel": "Si3Ge", "host": "Ta", "guest": "Nb", "share": 0.4, "nitrogen": 0}, "what": "one periodic stack of amorphous Ta₀.₆Nb₀.₄O₂.₅ and Si₃Ge(001), with two interfaces", "formula": "Nb13Ta19Ge24O96Si64", "method": "A stack is periodic, with two abrupt interfaces on Si₃Ge(001), and has no native oxide, interlayer, hydrogen or fixed charge. The insulator has just enough extra anions to take the electrons of the faces' cut bonds. The channel is an unstrained, ordered cell of eight atoms, and not a random alloy. The insulator was melted and quenched between the faces by the learned potential PET-MAD, with every mass set to 25 u, under restraints that keep the channel whole, its back bonds free of anions, the anions apart and the film unpolarised. Then r²SCAN relaxed it for up to about eight steps at one k-point, with the channel's inner planes held, and lined up the two sides by the potentials at their atoms. The insulator's edges are medians over 6 cells of the glass alone, which PET-MAD quenched and r²SCAN relaxed. They are from PBE0 with 1/ε∞ of exact exchange, in one snapshot of PET-MAD's zero-point and 300 K vibrations. The channel's edges are HSE06's at r²SCAN's lattice, with the valence edge raised as spin–orbit coupling raises r²SCAN's. The code is our DFT code, but for the channel's lattice and spin–orbit shift and the glass's ε∞, which are VASP's.", "check_against_measurements": {"summary": "This method failed its check, against internal photoemission from one group on 12 channels and photoemission from seven groups on silicon. Between channels, a change in the insulator's conduction edge over the channel's valence edge was 0.68 eV off (root mean square), where 0.5 was allowed and predicting no change gives 0.70. A change of insulator was 0.69 eV off for electrons, against 0.64, and 0.87 for holes, against 0.92. Without silica, both were about twice as far off as predicting no change. Against internal photoemission, the conduction edges of insulators other than silica lay 0.5 eV too low on silicon, on average, and 0.5 eV too high on germanium. Barriers for holes were 0.7 eV too high on average, and Al₂O₃'s and HfO₂'s on silicon 0.9 to 2.3 eV too high. Nine of the alloy channels weren't compared, SiGe among them. The channel's gap, which the barrier for electrons subtracts, is unchecked, as are the density, the permittivity and the bonds.", "properties": {}}, "caveats": ["The potential feels no long-range field, and it sets where the ions near the interface end up, and so the interface's dipole. Melting eight pairs again in r²SCAN moved their mean barriers by up to 0.7 eV, and the standard errors leave that out.", "A stack has a gap if r²SCAN gives it over 0.3 eV at its one k-point. The others are averaged in, and the mean is unsound if they are the majority.", "By our own rule, a cell is partly crystallised if its cations' strongest Bragg peak is over half a perfect crystal's. Glassy ones have 0.15 to 0.4 of it, and some lie between.", "The hybrid's gaps of these glasses can miss those of real films by about 2 eV either way. Silica's is 9.9 eV against a measured 8.9 (Afanas'ev and Stesmans, 2000)."], "against_photoemission": "This very pair wasn't compared. In the check's Ta₂O₅ on Si, the barrier for holes is 0.53 eV above one group's measured value. This design may miss by another amount.", "this_stack": {"electron_barrier_ev": 0.365, "hole_barrier_ev": 4.153, "r2scan_gap_at_one_k_point_ev": 0.064}, "mean_of_all_stacks": {"electron_barrier_ev": 0.557, "hole_barrier_ev": 3.958, "percent_with_a_gap": 70.0}, "partly_crystallised": false, "strongest_bragg_peak_of_the_cations": 0.263, "mean_atom_of_the_channel_faces": {"bonds_to_insulator_anions": 2.188, "bonds_to_insulator_cations": 0.0, "bonds_along_the_face": 0.0, "share_with_under_four_bonds": 0.0}, "largest_force_left_ev_angstrom": 0.126, "quench_ps": 13.8, "structure_from_learned_potential": {"lattice_angstrom": [[10.99, 0.0, 0.0], [0.0, 10.99, 0.0], [0.0, 0.0, 34.826]], "sites_fractional": [["Si", 0.0267, 0.0316, 0.3921], ["Si", 0.2337, 0.2322, 0.3961], ["Si", 0.0494, 0.5428, 0.3969], ["Si", 0.2551, 0.7505, 0.3814], ["Si", 0.4596, 0.9445, 0.3967], ["Si", 0.7367, 0.2563, 0.3967], ["Si", 0.4855, 0.5557, 0.4127], ["Si", 0.7135, 0.7242, 0.3922], ["Ge", 0.1274, 0.3782, 0.3574], ["Si", 0.378, 0.1182, 0.36], ["Ge", 0.1162, 0.88, 0.3512], ["Si", 0.3889, 0.6134, 0.3526], ["Ge", 0.6103, 0.3749, 0.3552], ["Si", 0.8775, 0.1419, 0.3575], ["Ge", 0.6155, 0.8712, 0.3542], ["Si", 0.8757, 0.6211, 0.3598], ["Si", 0.0008, 0.2558, 0.316], ["Ge", 0.2539, 0.0049, 0.315], ["Si", 0.9911, 0.7456, 0.316], ["Ge", 0.2527, 0.4971, 0.3149], ["Si", 0.4948, 0.2431, 0.3165], ["Ge", 0.7527, 0.0054, 0.3178], ["Si", 0.5, 0.7461, 0.3135], ["Ge", 0.7511, 0.4957, 0.3171], ["Si", 0.1236, 0.1264, 0.2761], ["Si", 0.3764, 0.3736, 0.2761], ["Si", 0.1236, 0.6264, 0.2761], ["Si", 0.3764, 0.8736, 0.2761], ["Si", 0.6236, 0.1264, 0.2761], ["Si", 0.8764, 0.3736, 0.2761], ["Si", 0.6236, 0.6264, 0.2761], ["Si", 0.8764, 0.8736, 0.2761], ["Si", 0.9986, 0.0014, 0.2375], ["Si", 0.2514, 0.2486, 0.2375], ["Si", 0.9986, 0.5014, 0.2375], ["Si", 0.2514, 0.7486, 0.2375], ["Si", 0.4986, 0.0014, 0.2375], ["Si", 0.7514, 0.2486, 0.2375], ["Si", 0.4986, 0.5014, 0.2375], ["Si", 0.7514, 0.7486, 0.2375], ["Ge", 0.1236, 0.3736, 0.1981], ["Si", 0.3764, 0.1264, 0.1981], ["Ge", 0.1236, 0.8736, 0.1981], ["Si", 0.3764, 0.6264, 0.1981], ["Ge", 0.6236, 0.3736, 0.1981], ["Si", 0.8764, 0.1264, 0.1981], ["Ge", 0.6236, 0.8736, 0.1981], ["Si", 0.8764, 0.6264, 0.1981], ["Si", 0.9986, 0.2486, 0.1578], ["Ge", 0.2514, 0.0014, 0.1578], ["Si", 0.9986, 0.7486, 0.1578], ["Ge", 0.2514, 0.5014, 0.1578], ["Si", 0.4986, 0.2486, 0.1578], ["Ge", 0.7514, 0.0014, 0.1578], ["Si", 0.4986, 0.7486, 0.1578], ["Ge", 0.7514, 0.5014, 0.1578], ["Si", 0.1236, 0.1264, 0.1183], ["Si", 0.3764, 0.3736, 0.1183], ["Si", 0.1236, 0.6264, 0.1183], ["Si", 0.3764, 0.8736, 0.1183], ["Si", 0.6236, 0.1264, 0.1183], ["Si", 0.8764, 0.3736, 0.1183], ["Si", 0.6236, 0.6264, 0.1183], ["Si", 0.8764, 0.8736, 0.1183], ["Si", 0.9976, 0.0051, 0.0801], ["Si", 0.2494, 0.2546, 0.0779], ["Si", 0.9973, 0.4978, 0.0793], ["Si", 0.2476, 0.757, 0.0801], ["Si", 0.4974, 0.0031, 0.077], ["Si", 0.7532, 0.2468, 0.0779], ["Si", 0.4916, 0.5032, 0.081], ["Si", 0.7486, 0.7513, 0.0809], ["Ge", 0.1079, 0.365, 0.0366], ["Si", 0.3752, 0.1344, 0.0367], ["Ge", 0.1111, 0.8734, 0.0396], ["Si", 0.3677, 0.6293, 0.0424], ["Ge", 0.6108, 0.3703, 0.0434], ["Si", 0.8851, 0.1254, 0.037], ["Ge", 0.6248, 0.8678, 0.0386], ["Si", 0.868, 0.6254, 0.0426], ["Si", 0.9901, 0.2332, 0.9844], ["Ge", 0.216, 0.0293, 0.9991], ["Si", 0.9634, 0.7091, 0.9891], ["Ge", 0.2072, 0.5413, 0.0023], ["Si", 0.5079, 0.2528, 0.9972], ["Ge", 0.797, 0.9507, 0.9998], ["Si", 0.5054, 0.7276, 0.0024], ["Ge", 0.7083, 0.5238, 0.0056], ["O", 0.6665, 0.8064, 0.7918], ["O", 0.4403, 0.0591, 0.7598], ["O", 0.4834, 0.6275, 0.8207], ["O", 0.4807, 0.4942, 0.9006], ["O", 0.3773, 0.0017, 0.5767], ["O", 0.1191, 0.5778, 0.7377], ["O", 0.0622, 0.9702, 0.8989], ["O", 0.7844, 0.7897, 0.4283], ["O", 0.6346, 0.8711, 0.5762], ["O", 0.8756, 0.4181, 0.76], ["O", 0.2649, 0.5096, 0.9546], ["O", 0.2621, 0.9919, 0.9509], ["Nb", 0.3416, 0.1768, 0.7809], ["O", 0.7393, 0.5412, 0.6544], ["O", 0.6008, 0.6302, 0.9841], ["O", 0.555, 0.0542, 0.5209], ["O", 0.889, 0.2306, 0.625], ["O", 0.9241, 0.853, 0.9858], ["Ta", 0.3545, 0.2822, 0.4866], ["O", 0.0167, 0.5383, 0.8974], ["O", 0.9574, 0.8212, 0.5739], ["Ta", 0.5427, 0.0129, 0.5712], ["O", 0.2562, 0.4357, 0.4958], ["O", 0.607, 0.669, 0.7165], ["O", 0.8871, 0.6158, 0.7137], ["O", 0.4631, 0.1768, 0.4599], ["O", 0.9003, 0.6385, 0.9533], ["Ta", 0.6516, 0.3832, 0.4747], ["Ta", 0.2134, 0.5619, 0.4638], ["Ta", 0.2406, 0.4622, 0.7553], ["O", 0.7514, 0.9815, 0.4843], ["O", 0.6106, 0.1196, 0.6069], ["O", 0.2818, 0.0274, 0.8769], ["O", 0.764, 0.3562, 0.4308], ["Ta", 0.8011, 0.833, 0.5945], ["Ta", 0.101, 0.825, 0.8658], ["O", 0.8428, 0.3677, 0.896], ["Nb", 0.7611, 0.1325, 0.6389], ["O", 0.7629, 0.6792, 0.5644], ["O", 0.3837, 0.5646, 0.7448], ["Nb", 0.5474, 0.9413, 0.7875], ["O", 0.9846, 0.4012, 0.8343], ["O", 0.743, 0.9828, 0.9508], ["O", 0.1252, 0.0895, 0.5819], ["O", 0.681, 0.0352, 0.7656], ["Nb", 0.0805, 0.7836, 0.5347], ["O", 0.5372, 0.4366, 0.4353], ["O", 0.4661, 0.7452, 0.8938], ["Ta", 0.8083, 0.7722, 0.8249], ["O", 0.7742, 0.2954, 0.8216], ["Nb", 0.5163, 0.6464, 0.7642], ["O", 0.7888, 0.8374, 0.7149], ["O", 0.2742, 0.2972, 0.4361], ["O", 0.4337, 0.3403, 0.9682], ["Ta", 0.8679, 0.8841, 0.4629], ["O", 0.6031, 0.6481, 0.413], ["Ta", 0.7272, 0.1393, 0.9327], ["O", 0.6131, 0.1816, 0.9735], ["Ta", 0.9022, 0.2521, 0.8589], ["O", 0.06, 0.5, 0.4425], ["O", 0.1071, 0.1447, 0.9684], ["Ta", 0.0359, 0.0224, 0.79], ["O", 0.6782, 0.136, 0.4179], ["O", 0.8124, 0.1271, 0.884], ["O", 0.7898, 0.7699, 0.6428], ["Nb", 0.7549, 0.6755, 0.6895], ["O", 0.497, 0.3643, 0.5048], ["O", 0.7741, 0.0721, 0.6892], ["Ta", 0.3545, 0.4065, 0.9232], ["Nb", 0.8131, 0.9838, 0.7359], ["O", 0.7568, 0.4497, 0.9629], ["Nb", 0.4467, 0.1233, 0.8783], ["O", 0.5868, 0.1938, 0.8968], ["O", 0.3984, 0.2102, 0.8298], ["O", 0.1605, 0.6538, 0.4064], ["O", 0.8536, 0.622, 0.8079], ["O", 0.4825, 0.9887, 0.9124], ["Ta", 0.8198, 0.3951, 0.6385], ["O", 0.69, 0.2277, 0.4894], ["O", 0.9641, 0.1376, 0.8184], ["O", 0.2142, 0.4613, 0.8059], ["O", 0.063, 0.2154, 0.8864], ["Ta", 0.1111, 0.5007, 0.8542], ["O", 0.756, 0.4931, 0.5017], ["O", 0.9786, 0.9695, 0.4322], ["O", 0.9313, 0.8036, 0.8627], ["O", 0.369, 0.5939, 0.4409], ["O", 0.1079, 0.6693, 0.9894], ["O", 0.2834, 0.1635, 0.5177], ["Nb", 0.2151, 0.0197, 0.5495], ["O", 0.6806, 0.5038, 0.8511], ["O", 0.8376, 0.4379, 0.5847], ["O", 0.5124, 0.9959, 0.835], ["O", 0.0106, 0.3697, 0.9626], ["O", 0.209, 0.834, 0.5636], ["Nb", 0.5587, 0.6192, 0.8673], ["O", 0.6923, 0.7363, 0.8637], ["Nb", 0.7668, 0.4584, 0.8055], ["O", 0.6909, 0.2964, 0.6529], ["O", 0.8675, 0.1988, 0.9574], ["O", 0.1318, 0.1268, 0.4058], ["O", 0.9265, 0.7737, 0.4966], ["O", 0.4512, 0.809, 0.7669], ["Ta", 0.9884, 0.4667, 0.7248], ["O", 0.8183, 0.9978, 0.6088], ["O", 0.2257, 0.7905, 0.9028], ["O", 0.2398, 0.4316, 0.8816], ["Ta", 0.8477, 0.5519, 0.5451], ["O", 0.8901, 0.9056, 0.7905], ["O", 0.1296, 0.9096, 0.8201], ["Ta", 0.164, 0.0984, 0.9103], ["O", 0.1774, 0.6917, 0.4941], ["O", 0.4229, 0.7973, 0.97], ["Nb", 0.3745, 0.8588, 0.9219], ["O", 0.1285, 0.6677, 0.8421], ["O", 0.1851, 0.1118, 0.7793], ["Nb", 0.9048, 0.4707, 0.9349], ["O", 0.3303, 0.2271, 0.909], ["O", 0.0949, 0.9439, 0.5131], ["O", 0.3503, 0.3171, 0.7519], ["O", 0.5267, 0.9547, 0.4383], ["O", 0.9791, 0.0395, 0.7382], ["O", 0.638, 0.5117, 0.775], ["O", 0.1184, 0.3531, 0.7338], ["Ta", 0.6074, 0.0826, 0.4663], ["O", 0.0053, 0.6007, 0.5418], ["O", 0.3466, 0.847, 0.404], ["O", 0.9487, 0.4153, 0.6739]]}, "structure_after_r2scan": {"lattice_angstrom": [[10.99, 0.0, 0.0], [0.0, 10.99, 0.0], [0.0, 0.0, 34.826]], "sites_fractional": [["Si", 0.0254, 0.0382, 0.3914], ["Si", 0.2337, 0.2341, 0.3959], ["Si", 0.049, 0.5454, 0.3967], ["Si", 0.2504, 0.7568, 0.3811], ["Si", 0.4556, 0.9452, 0.3958], ["Si", 0.7332, 0.2573, 0.3958], ["Si", 0.4887, 0.5417, 0.4076], ["Si", 0.7119, 0.7204, 0.3913], ["Ge", 0.1285, 0.3816, 0.3574], ["Si", 0.3774, 0.1196, 0.3602], ["Ge", 0.1113, 0.8847, 0.3512], ["Si", 0.3825, 0.6223, 0.3519], ["Ge", 0.6005, 0.381, 0.3578], ["Si", 0.8768, 0.1463, 0.3571], ["Ge", 0.6147, 0.8714, 0.3545], ["Si", 0.8752, 0.6217, 0.3594], ["Si", 0.0022, 0.2573, 0.3156], ["Ge", 0.2541, 0.0057, 0.3149], ["Si", 0.991, 0.7463, 0.3156], ["Ge", 0.2537, 0.4996, 0.3142], ["Si", 0.4959, 0.2446, 0.3167], ["Ge", 0.7528, 0.0061, 0.3177], ["Si", 0.5002, 0.7474, 0.3129], ["Ge", 0.7482, 0.4932, 0.3176], ["Si", 0.1236, 0.1264, 0.2761], ["Si", 0.3764, 0.3736, 0.2761], ["Si", 0.1236, 0.6264, 0.2761], ["Si", 0.3764, 0.8736, 0.2761], ["Si", 0.6236, 0.1264, 0.2761], ["Si", 0.8764, 0.3736, 0.2761], ["Si", 0.6236, 0.6264, 0.2761], ["Si", 0.8764, 0.8736, 0.2761], ["Si", 0.9986, 0.0014, 0.2375], ["Si", 0.2514, 0.2486, 0.2375], ["Si", 0.9986, 0.5014, 0.2375], ["Si", 0.2514, 0.7486, 0.2375], ["Si", 0.4986, 0.0014, 0.2375], ["Si", 0.7514, 0.2486, 0.2375], ["Si", 0.4986, 0.5014, 0.2375], ["Si", 0.7514, 0.7486, 0.2375], ["Ge", 0.1236, 0.3736, 0.1981], ["Si", 0.3764, 0.1264, 0.1981], ["Ge", 0.1236, 0.8736, 0.1981], ["Si", 0.3764, 0.6264, 0.1981], ["Ge", 0.6236, 0.3736, 0.1981], ["Si", 0.8764, 0.1264, 0.1981], ["Ge", 0.6236, 0.8736, 0.1981], ["Si", 0.8764, 0.6264, 0.1981], ["Si", 0.9986, 0.2486, 0.1578], ["Ge", 0.2514, 0.0014, 0.1578], ["Si", 0.9986, 0.7486, 0.1578], ["Ge", 0.2514, 0.5014, 0.1578], ["Si", 0.4986, 0.2486, 0.1578], ["Ge", 0.7514, 0.0014, 0.1578], ["Si", 0.4986, 0.7486, 0.1578], ["Ge", 0.7514, 0.5014, 0.1578], ["Si", 0.1236, 0.1264, 0.1183], ["Si", 0.3764, 0.3736, 0.1183], ["Si", 0.1236, 0.6264, 0.1183], ["Si", 0.3764, 0.8736, 0.1183], ["Si", 0.6236, 0.1264, 0.1183], ["Si", 0.8764, 0.3736, 0.1183], ["Si", 0.6236, 0.6264, 0.1183], ["Si", 0.8764, 0.8736, 0.1183], ["Si", 0.0021, 0.0005, 0.0802], ["Si", 0.2526, 0.2524, 0.0788], ["Si", 0.9994, 0.4958, 0.0796], ["Si", 0.2486, 0.7563, 0.0801], ["Si", 0.5002, 0.0011, 0.0779], ["Si", 0.7546, 0.2447, 0.0783], ["Si", 0.494, 0.5011, 0.0813], ["Si", 0.7495, 0.7502, 0.0811], ["Ge", 0.1138, 0.3623, 0.0377], ["Si", 0.3785, 0.1313, 0.0379], ["Ge", 0.1051, 0.8602, 0.0389], ["Si", 0.3702, 0.627, 0.043], ["Ge", 0.6151, 0.3701, 0.0435], ["Si", 0.8864, 0.121, 0.038], ["Ge", 0.626, 0.8684, 0.0388], ["Si", 0.8706, 0.6236, 0.0435], ["Si", 0.9965, 0.2318, 0.9888], ["Ge", 0.2202, 0.0201, 0.0039], ["Si", 0.9765, 0.7157, 0.9941], ["Ge", 0.2151, 0.5333, 0.0034], ["Si", 0.5113, 0.2495, 0.9991], ["Ge", 0.7977, 0.9505, 0.0008], ["Si", 0.5093, 0.7254, 0.0042], ["Ge", 0.7132, 0.5234, 0.0058], ["O", 0.6809, 0.7993, 0.7961], ["O", 0.4524, 0.0507, 0.7624], ["O", 0.5042, 0.6237, 0.824], ["O", 0.4921, 0.4912, 0.9026], ["O", 0.3714, 0.0078, 0.579], ["O", 0.1433, 0.5794, 0.7351], ["O", 0.0728, 0.9745, 0.9029], ["O", 0.7777, 0.785, 0.4288], ["O", 0.6257, 0.8793, 0.5811], ["O", 0.8995, 0.4371, 0.7615], ["O", 0.2706, 0.4981, 0.9548], ["O", 0.2714, 0.991, 0.9553], ["Nb", 0.3447, 0.1642, 0.7806], ["O", 0.7434, 0.5491, 0.6585], ["O", 0.6038, 0.6289, 0.9849], ["O", 0.5433, 0.0393, 0.5182], ["O", 0.8835, 0.2459, 0.6176], ["O", 0.9132, 0.8498, 0.9835], ["Ta", 0.3565, 0.2873, 0.4862], ["O", 0.0324, 0.5329, 0.9003], ["O", 0.9557, 0.8282, 0.572], ["Ta", 0.5349, 0.0172, 0.5696], ["O", 0.2588, 0.4406, 0.4955], ["O", 0.6327, 0.6788, 0.7206], ["O", 0.9151, 0.6292, 0.7096], ["O", 0.4631, 0.1797, 0.4593], ["O", 0.9105, 0.6377, 0.9575], ["Ta", 0.6518, 0.3821, 0.4748], ["Ta", 0.2174, 0.5643, 0.4623], ["Ta", 0.2581, 0.4615, 0.7554], ["O", 0.7496, 0.9834, 0.4836], ["O", 0.6104, 0.1392, 0.5992], ["O", 0.2965, 0.0079, 0.884], ["O", 0.7618, 0.353, 0.4314], ["Ta", 0.8002, 0.8389, 0.5925], ["Ta", 0.1105, 0.8287, 0.8707], ["O", 0.8548, 0.3667, 0.8992], ["Nb", 0.7571, 0.1478, 0.6309], ["O", 0.7576, 0.6964, 0.5585], ["O", 0.4101, 0.5571, 0.7494], ["Nb", 0.5637, 0.9338, 0.7895], ["O", 0.9886, 0.4087, 0.8367], ["O", 0.7435, 0.9853, 0.9515], ["O", 0.1193, 0.0943, 0.5802], ["O", 0.691, 0.0289, 0.7643], ["Nb", 0.0838, 0.7882, 0.5322], ["O", 0.5321, 0.4336, 0.4382], ["O", 0.4679, 0.744, 0.8947], ["Ta", 0.8232, 0.7749, 0.8315], ["O", 0.7926, 0.2968, 0.8234], ["Nb", 0.5438, 0.6431, 0.7674], ["O", 0.8095, 0.853, 0.7133], ["O", 0.275, 0.2999, 0.4358], ["O", 0.4378, 0.3324, 0.9685], ["Ta", 0.8635, 0.8863, 0.4606], ["O", 0.6051, 0.6373, 0.4108], ["Ta", 0.7341, 0.1421, 0.935], ["O", 0.6198, 0.1823, 0.9754], ["Ta", 0.9162, 0.2515, 0.8644], ["O", 0.0637, 0.5007, 0.4421], ["O", 0.1147, 0.1432, 0.9718], ["Ta", 0.0382, 0.0197, 0.7937], ["O", 0.6765, 0.1356, 0.4173], ["O", 0.8191, 0.1273, 0.8852], ["O", 0.8, 0.7732, 0.6408], ["Nb", 0.7752, 0.6886, 0.6901], ["O", 0.4973, 0.3613, 0.507], ["O", 0.7706, 0.0899, 0.6829], ["Ta", 0.3633, 0.4008, 0.9234], ["Nb", 0.8147, 0.0088, 0.7284], ["O", 0.7605, 0.4497, 0.9626], ["Nb", 0.4564, 0.11, 0.8798], ["O", 0.5903, 0.1924, 0.8974], ["O", 0.3898, 0.1889, 0.8309], ["O", 0.1568, 0.6591, 0.406], ["O", 0.8765, 0.6286, 0.8144], ["O", 0.4984, 0.9841, 0.9151], ["Ta", 0.8207, 0.408, 0.6389], ["O", 0.684, 0.2248, 0.4902], ["O", 0.9872, 0.1432, 0.8226], ["O", 0.2166, 0.4651, 0.8049], ["O", 0.0729, 0.2171, 0.8916], ["Ta", 0.1218, 0.5047, 0.8558], ["O", 0.7555, 0.491, 0.5024], ["O", 0.9728, 0.9744, 0.4308], ["O", 0.9434, 0.7984, 0.8712], ["O", 0.368, 0.5841, 0.4368], ["O", 0.1141, 0.6528, 0.9883], ["O", 0.284, 0.1708, 0.5183], ["Nb", 0.2144, 0.0277, 0.5484], ["O", 0.7004, 0.5069, 0.8539], ["O", 0.8357, 0.466, 0.5867], ["O", 0.5296, 0.9915, 0.8372], ["O", 0.0132, 0.3696, 0.9666], ["O", 0.2047, 0.8406, 0.5638], ["Nb", 0.5724, 0.6183, 0.8714], ["O", 0.7025, 0.7377, 0.8694], ["Nb", 0.7955, 0.4599, 0.8107], ["O", 0.6913, 0.3087, 0.6511], ["O", 0.8756, 0.1956, 0.9595], ["O", 0.1315, 0.1297, 0.4068], ["O", 0.932, 0.784, 0.495], ["O", 0.4683, 0.8038, 0.7697], ["Ta", 0.0065, 0.4732, 0.7235], ["O", 0.8166, 0.0055, 0.6063], ["O", 0.2277, 0.7861, 0.9089], ["O", 0.253, 0.4296, 0.8804], ["Ta", 0.8453, 0.5645, 0.5434], ["O", 0.9036, 0.9052, 0.8005], ["O", 0.1388, 0.9153, 0.8251], ["Ta", 0.177, 0.0995, 0.9162], ["O", 0.1849, 0.6958, 0.4938], ["O", 0.4277, 0.797, 0.9716], ["Nb", 0.3796, 0.8579, 0.9235], ["O", 0.1419, 0.6716, 0.8455], ["O", 0.1918, 0.095, 0.7758], ["Nb", 0.9163, 0.4771, 0.939], ["O", 0.3339, 0.2184, 0.9097], ["O", 0.1012, 0.9496, 0.5115], ["O", 0.3575, 0.3101, 0.7542], ["O", 0.5222, 0.955, 0.4377], ["O", 0.9729, 0.0507, 0.7421], ["O", 0.6655, 0.5175, 0.779], ["O", 0.1323, 0.3565, 0.7323], ["Ta", 0.6052, 0.0818, 0.4651], ["O", 0.0041, 0.6095, 0.54], ["O", 0.3413, 0.8503, 0.4049], ["O", 0.9504, 0.4126, 0.6746]]}, "definitions": "The barrier for holes is the channel's valence edge less the insulator's, and that for electrons is the insulator's conduction edge less the channel's. By our own rule, the glass's valence edge passes over one filled level for every 20 anions, which in oxides usually puts it 0.2 to 0.7 eV under the highest, and with nitrogen can put it further. Its conduction edge passes over up to as many empty levels that are spread over fewer than ten atoms.", "run_times": ["r²SCAN and HSE06 on the channel's crystal in our DFT code (8 atoms): 120 s on 16 vCPUs (Intel Xeon).", "melt, quench and vibrations of the glass with PET-MAD, 6 runs (98 atoms): 1,461 to 2,230 s each on 4 vCPUs (AMD EPYC).", "r²SCAN relaxation of the glass in our DFT code, 6 runs (98 atoms): 199 to 407 s each on 16 vCPUs (AMD EPYC).", "levels of the glass in our DFT code, once with HSE06 and twice with dielectric-dependent PBE0, 6 runs (98 atoms): 219 to 662 s each on 16 vCPUs (AMD EPYC, Intel Xeon).", "melt and quench of the insulator on the channel with PET-MAD, 10 runs (216 atoms): 791 to 1,218 s each on 16 vCPUs (AMD EPYC, Intel Xeon).", "r²SCAN relaxation of the stack in our DFT code, 10 runs (216 atoms): 225 to 637 s each on 16 vCPUs (AMD EPYC, Intel Xeon)."]}